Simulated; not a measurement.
{"material": "amorphous Fe₄₂B₃₃Co₂₅", "nominal_atomic_percent": {"B": 33.0, "Co": 25.0, "Fe": 42.0}, "how_its_cells_were_made": "The learned potential PET-OMat-S 1.0 cooled 4 melts of about 100 atoms (starting temperature 2600 to 2800 K) at 71 to 77 K/ps, with its pressure corrected to DFT's, to 45% of their starting temperature, and then to 300 K in a few ps. VASP, in r²SCAN at one k-point, with collinear spin from a ferromagnetic start, then relaxed each glass's atoms and volume at 0 K. So fast a quench leaves more disorder than a real glass has, and the composition may really crystallise or unmix.", "cell": "Number 1 of 4. One cell's values scatter about the glass's.", "atoms_in_the_cell": {"B": 33, "Co": 25, "Fe": 42}, "structure": {"method": "A learned potential's quench, relaxed in r²SCAN by VASP.", "cubic_cell_side_angstrom": 9.79, "positions_angstrom": {"B": [[9.48, 2.09, 0.84], [6.34, 1.94, 5.21], [9.33, 8.71, 2.49], [5.13, 0.96, 4.46], [6.5, 7.04, 1.43], [9.01, 9.55, 5.38], [8.06, 3.07, 7.47], [4.64, 7.11, 6.49], [0.38, 6.52, 5.14], [5.51, 7.27, 2.97], [7.01, 0.38, 9.31], [8.42, 0.1, 3.6], [1.75, 1.56, 3.42], [0.38, 9.78, 9.33], [3.73, 3.78, 2.4], [2.1, 5.75, 4.73], [5.17, 4.87, 9.73], [6.34, 5.19, 4.86], [4.81, 3.66, 7.21], [4.23, 6.35, 9.79], [8.53, 3.63, 9.23], [6.88, 3.71, 2.31], [0.02, 6.8, 9.34], [6.78, 8.6, 0.37], [2.16, 1.76, 6.58], [4.37, 3.44, 8.97], [8.05, 0.02, 6.99], [9.24, 5.21, 9.76], [5.63, 1.87, 9.36], [3.75, 7.26, 2.73], [0.4, 6.54, 6.99], [3.8, 0.23, 1.4], [8.89, 3.76, 5.98]], "Co": [[2.74, 9.58, 7.19], [4.99, 9.68, 8.97], [4.27, 5.44, 8.01], [3.42, 7.4, 4.71], [6.11, 6.76, 9.22], [2.57, 9.0, 2.6], [0.89, 3.46, 9.72], [8.47, 0.18, 1.13], [5.37, 3.74, 3.71], [8.56, 8.59, 8.87], [2.81, 5.48, 2.93], [4.79, 9.12, 3.47], [3.32, 2.07, 0.48], [6.43, 1.31, 7.4], [5.27, 3.26, 1.18], [2.61, 9.37, 9.72], [8.31, 1.75, 5.82], [0.88, 5.64, 1.36], [0.65, 8.33, 0.89], [1.44, 5.54, 8.57], [6.13, 7.29, 4.96], [0.59, 0.0, 3.88], [0.93, 4.8, 6.1], [2.87, 0.61, 4.88], [1.12, 8.05, 8.19]], "Fe": [[8.68, 1.45, 8.66], [0.71, 2.39, 5.07], [8.6, 7.8, 6.59], [3.88, 1.69, 2.87], [7.16, 5.82, 3.1], [6.82, 1.52, 3.17], [1.65, 1.45, 8.69], [3.02, 4.56, 0.46], [8.96, 4.03, 1.75], [7.44, 2.35, 0.79], [8.55, 6.97, 1.29], [4.35, 2.35, 5.73], [9.32, 1.96, 2.95], [2.68, 3.66, 7.38], [4.97, 5.64, 1.84], [6.43, 8.45, 7.54], [1.11, 7.23, 3.2], [2.69, 3.49, 4.41], [7.88, 3.59, 4.11], [0.33, 4.8, 3.76], [6.92, 9.59, 5.13], [1.25, 8.34, 5.55], [0.37, 0.37, 7.0], [4.71, 9.26, 6.09], [5.78, 0.65, 1.3], [8.29, 5.64, 5.38], [2.53, 6.55, 6.71], [6.41, 5.98, 6.95], [7.04, 8.62, 2.65], [7.15, 5.02, 0.66], [4.72, 8.17, 1.11], [8.63, 5.19, 7.75], [4.28, 5.09, 5.53], [8.7, 7.77, 4.2], [1.3, 0.91, 1.45], [2.61, 7.06, 0.89], [6.43, 3.69, 8.59], [0.36, 2.96, 7.44], [1.64, 3.25, 2.19], [3.97, 1.66, 7.92], [3.79, 7.78, 8.35], [6.58, 3.67, 6.17]]}}, "density": {"method": "The volume that VASP's r²SCAN gave after the learned potential's quench.", "known_error": "Against 31 measured amorphous metals it was 3% high on average, and its root-mean-square error in a change was 9%.", "g_per_cm3": 7.39}}